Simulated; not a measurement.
{"formula": "Sc2HfPt2", "space_group": "P4/mbm", "property": "electric field gradients and quadrupole couplings", "method": {"name": "r²SCAN", "program": "dft", "known_error": "These runs use's own PAW data, which differ from the ground state's."}, "notes": ["The gradients are for atoms at rest. Vzz is the tensor's principal value of largest size. A coupling is the size of eQVzz/h, for the isotope's tabulated quadrupole moment Q (Stone, IAEA, INDC(NDS)-0833, 2021).", "Spin–orbit coupling is left out, which can move the gradients at and beside Hf and Pt. In our tests it moved some heavy elements' by next to nothing, and Bi's in Bi₂Se₃ by over half.", "We haven't compared a gradient at Pt with measurement, so the known error doesn't cover it."], "caution": "Some of these results are doubtful; see the notes after them.", "values": {"sites": {"Sc": {"Vzz_1e21_V_per_m2": -3.0, "asymmetry": 0.9, "isotope": "45Sc", "quadrupole_coupling_size_MHz": 16.0, "highest_NQR_line_MHz": 3.13}, "Hf": {"Vzz_1e21_V_per_m2": 23.2, "asymmetry": 0.0, "isotope": "177Hf", "quadrupole_coupling_size_MHz": 1888, "highest_NQR_line_MHz": 405}, "Pt": {"Vzz_1e21_V_per_m2": -16.7, "asymmetry": 0.35, "Vzz_axis": "at right angles to c (towards a neighbouring Pt)"}}}, "structure": {"cell": {"a": 7.208, "c": 3.761}, "sites": [["Sc", "4g", 0.1632, 0.6632, 0], ["Hf", "2b", 0, 0, 0.5], ["Pt", "4h", 0.361, 0.861, 0.5]], "relaxed_in": "r²SCAN", "starting_structure": "a calculated one from the Alexandria database"}, "ground_state": {"method": "r²SCAN", "program": "dft", "energy_above_hull_meV_per_atom": 117, "magnetic_order": "none"}, "notes_on_the_results": {"notes": ["By Löwdin's projections in the DFT code, Pt's d orbitals hold 8.99 electrons, and dxy + dx²−y² − (dxz + dyz)/2 − dz² is −0.02, with z along the axis of Vzz. These counts move charge from anions to cations, so they compare only between sites with like neighbours, and to about 0.03 electron. A positive imbalance makes Vzz more positive, but uneven p orbitals, which aren't counted, often outweigh it.", "The gradient at Pt is what is left of large parts that cancel.", "At Sc and Hf, a coarser mesh of k-points may change the gradient by up to a quarter, or by 0.04 × 10²¹ V/m² where it is small.", "Where the asymmetry is near 1, Vzz's sign and axis say little."]}, "run_times": {"this_property": ["r²SCAN single point with electric field gradients (10 atoms, 1,920 k-points): 3.0 min on 4 vCPUs (Intel Xeon).", "r²SCAN single point with electric field gradients on a coarser k-mesh as a check (10 atoms, 980 k-points): 93 s on 4 vCPUs (Intel Xeon).", "r²SCAN single point (10 atoms, 448 k-points): 46 s on 4 vCPUs (Intel Xeon).", "Together these used 21 vCPU-minutes."]}}